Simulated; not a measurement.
{"material": "amorphous Zn₅₁Ga₃₀Si₁₉ oxide", "family": "amorphous oxide semiconductors", "design": {"base": "Zn", "second": "Si", "second_percent": 19, "third": "Ga", "third_percent": 30, "fourth": null, "fourth_percent": 0}, "nominal_atomic_percent": {"Ga": 12.82, "O": 57.26, "Si": 8.12, "Zn": 21.79}, "method": "One cell of this glass, which learned potentials quenched from the melt and DFT then relaxed. One cell's values scatter about the glass's. Springs kept the hot anions from pairing. So fast a quench leaves more disorder than a real glass has, and the composition may really crystallise or unmix. VASP then calculated the cells in r²SCAN+rVV10 at one k-point, without spin. A cell counts as relaxed if no force is over 0.15 eV/Å. A learned potential proposes how the ions follow a strain or a field, and directions in which it slides are pinned. That can leave one cell's modulus a fifth too high. The moduli are Voigt's averages, an upper bound. Neighbours are counted within 1.32 times the cation's usual distance to its three nearest anions, and their means are over the cations. The mean bond length averages each kind of bond's median. The formation energy is from the elements' crystals and molecules, whose runs had their own cutoff and k-meshes, with no correction. The electrons' responses are plain r²SCAN's. ε∞ is from our DFT code, by perturbation theory on a 3×3×3 mesh, with the cells as VASP had relaxed them. The ions' part of κ is VASP's, with Born charges from a finite field at one k-point. The spectrum is VASP's, of independent electrons on a 3×3×3 mesh, with the empty bands raised by HSE06's shift. Tauc's line is fitted where α is 30,000 to 200,000 per cm, and no gap is given where it ends well below the cells' lowest transitions. The index is at 633 nm, from our DFT code's ε∞, with that spectrum's dispersion.", "check_against_measurements": {"summary": "Against measurements on dense films and bulk glasses of oxides and oxynitrides, this method's mean error, and its root-mean-square error in a change, were: density 1% low and 5% (45 cases); Young's modulus 18% low and 21% (29 cases); index 1% high and 3% (34 cases); dielectric constant κ 3% low and 37% (76 cases); Tauc gap 13% low and 23% (31 cases, and 1 with no value). Over amorphous materials of all sorts, they were 1% high and 2% for 50 bond lengths, and 1% high and 13% for 53 coordination numbers. No formation energy or thermal conductivity was compared. Those cases had ε∞ from VASP's finite field at one k-point, so the index and κ with our DFT code's ε∞ haven't been compared with measurements.", "properties": {"density": {"bar": "met", "least_change_taken_as_resolved": "12%"}, "Young's modulus": {"bar": "missed, with an error in a change of 21% (23% among films), against a bar of 11% and 64% for predicting no change", "least_change_taken_as_resolved": "26%"}, "refractive index": {"bar": "missed, with an error in a change of 4.1% among films, against a bar of 3.5% and 19% for predicting no change", "least_change_taken_as_resolved": "7%"}, "dielectric constant κ": {"bar": "missed, with an error in a change of 37% (45% among films), against a bar of 15% and 90% for predicting no change", "least_change_taken_as_resolved": "57%"}, "mean bond length": {"bar": "missed, with an error in a change of 2.7% among films, against a bar of 2% and 22% for predicting no change", "least_change_taken_as_resolved": "4%"}, "mean coordination number": {"bar": "missed, with an error in a change of 13% (15% among films), against a bar of 10% and 69% for predicting no change", "least_change_taken_as_resolved": "17%"}}}, "atoms_in_the_cell": {"Ga": 12, "O": 55, "Si": 8, "Zn": 21}, "density_g_per_cm3": 4.739, "youngs_modulus_gpa": 92.209, "mean_coordination": 4.22, "mean_bond_length_angstrom": 1.881, "formation_energy_ev_per_atom": -2.046, "static_dielectric_constant": 10.749, "refractive_index": 1.868, "bulk_modulus_gpa": 87.388, "shear_modulus_gpa": 34.818, "electronic_dielectric_constant": 3.392, "hse06_gap_between_levels_at_gamma_ev": 3.626, "failures": [], "structure_from_the_learned_potential": {"cubic_cell_side_angstrom": 10.594, "positions_angstrom": {"Ga": [[7.567, 9.039, 10.496], [6.623, 6.38, 3.781], [8.547, 5.094, 7.543], [2.112, 7.326, 9.778], [10.588, 7.976, 7.104], [10.136, 5.128, 10.133], [5.201, 8.244, 8.335], [6.833, 3.741, 10.346], [9.34, 2.945, 5.375], [8.169, 1.398, 1.374], [3.649, 10.385, 3.243], [0.438, 2.243, 1.015]], "O": [[7.686, 7.149, 5.232], [7.479, 9.606, 4.342], [1.92, 10.538, 6.603], [5.187, 6.847, 2.266], [7.231, 4.772, 1.321], [3.941, 7.386, 9.61], [3.848, 9.032, 7.309], [9.163, 9.609, 9.674], [6.752, 1.941, 2.465], [0.322, 2.099, 5.248], [0.142, 3.36, 10.102], [9.369, 3.481, 7.155], [5.446, 7.845, 4.512], [6.817, 4.294, 7.386], [1.618, 8.404, 0.585], [2.878, 5.488, 1.004], [0.507, 6.238, 3.576], [5.167, 1.444, 7.529], [8.024, 6.913, 2.715], [6.312, 9.178, 6.709], [5.909, 6.698, 7.692], [9.119, 4.388, 4.18], [2.0, 0.441, 3.67], [8.492, 4.956, 9.375], [6.158, 4.712, 4.19], [9.431, 9.369, 7.064], [7.663, 7.248, 0.165], [4.875, 0.312, 4.486], [9.71, 5.72, 1.204], [4.098, 0.175, 1.529], [4.102, 3.387, 2.224], [1.047, 5.857, 9.372], [2.364, 2.874, 7.696], [1.432, 8.485, 8.326], [7.918, 0.839, 8.032], [7.857, 10.15, 1.371], [9.66, 6.38, 6.865], [2.851, 3.059, 10.491], [10.33, 9.013, 2.45], [7.649, 2.177, 5.138], [0.842, 8.066, 5.483], [3.145, 8.545, 3.233], [8.076, 2.346, 10.371], [5.525, 2.219, 10.172], [3.47, 6.105, 4.139], [1.478, 3.43, 2.164], [0.961, 0.616, 0.591], [5.556, 4.944, 9.661], [10.438, 0.924, 8.372], [3.203, 3.28, 5.15], [6.088, 9.42, 9.508], [1.807, 5.153, 6.502], [2.909, 0.1, 9.105], [9.584, 2.276, 2.144], [4.251, 4.56, 7.322]], "Si": [[2.9, 4.008, 6.584], [6.796, 8.522, 5.353], [2.484, 9.722, 7.874], [4.213, 7.365, 3.469], [2.882, 3.911, 1.288], [8.105, 6.164, 1.259], [9.215, 10.451, 8.228], [5.571, 5.179, 8.019]], "Zn": [[6.719, 2.344, 6.805], [6.266, 0.73, 9.08], [9.321, 2.481, 8.867], [4.637, 6.243, 0.452], [1.784, 6.38, 5.079], [8.556, 8.981, 2.912], [2.635, 10.26, 0.41], [4.824, 10.527, 6.358], [1.849, 2.283, 4.1], [10.492, 4.581, 2.766], [0.979, 1.604, 6.986], [9.525, 6.384, 4.82], [5.042, 1.827, 1.426], [1.251, 9.777, 4.834], [4.324, 4.315, 3.936], [6.705, 0.791, 4.099], [7.449, 3.58, 3.32], [10.479, 9.645, 0.637], [3.817, 1.946, 8.996], [1.083, 7.644, 2.357], [1.807, 4.057, 9.162]]}}, "structure_relaxed_by_dft": {"cubic_cell_side_angstrom": 10.511, "positions_angstrom": {"Ga": [[7.528, 8.977, 10.431], [6.615, 6.331, 3.834], [8.402, 5.058, 7.488], [2.084, 7.265, 9.711], [10.476, 7.907, 7.06], [10.024, 5.103, 10.027], [5.165, 8.228, 8.274], [6.809, 3.738, 10.258], [9.261, 2.948, 5.338], [8.195, 1.418, 1.399], [3.588, 10.31, 3.174], [0.529, 2.258, 0.982]], "O": [[7.667, 7.098, 5.268], [7.458, 9.54, 4.363], [1.842, 10.357, 6.412], [5.2, 6.813, 2.301], [7.181, 4.721, 1.379], [3.914, 7.405, 9.565], [3.798, 8.914, 7.181], [9.115, 9.459, 9.561], [6.721, 1.893, 2.425], [0.304, 2.078, 5.147], [0.134, 3.348, 9.999], [9.253, 3.448, 7.122], [5.42, 7.819, 4.556], [6.691, 4.236, 7.35], [1.522, 8.334, 0.593], [2.856, 5.54, 0.994], [0.56, 6.089, 3.493], [5.1, 1.431, 7.441], [8.006, 6.889, 2.739], [6.284, 9.154, 6.74], [5.87, 6.662, 7.64], [9.006, 4.412, 4.188], [1.946, 0.469, 3.538], [8.339, 4.893, 9.337], [6.121, 4.672, 4.256], [9.305, 9.293, 6.937], [7.526, 7.184, 0.199], [4.821, 0.315, 4.413], [9.641, 5.723, 1.184], [4.082, 0.152, 1.452], [4.153, 3.437, 2.145], [1.015, 5.824, 9.256], [2.333, 2.784, 7.607], [1.402, 8.396, 8.24], [7.858, 0.841, 7.966], [8.072, 10.042, 1.395], [9.577, 6.302, 6.889], [2.809, 3.083, 10.382], [10.435, 9.008, 2.739], [7.582, 2.157, 5.076], [0.715, 7.926, 5.383], [3.111, 8.461, 3.199], [8.028, 2.295, 10.3], [5.478, 2.253, 10.047], [3.482, 6.062, 4.173], [1.539, 3.426, 2.15], [0.933, 0.596, 0.566], [5.48, 4.947, 9.629], [10.383, 0.875, 8.29], [3.216, 3.215, 5.094], [6.013, 9.39, 9.513], [1.697, 5.018, 6.421], [2.864, 0.083, 8.952], [9.588, 2.381, 2.148], [4.129, 4.574, 7.311]], "Si": [[2.853, 3.932, 6.514], [6.779, 8.472, 5.395], [2.428, 9.618, 7.718], [4.214, 7.327, 3.5], [2.894, 3.953, 1.253], [8.036, 6.123, 1.288], [9.139, 10.341, 8.141], [5.475, 5.157, 7.987]], "Zn": [[6.665, 2.313, 6.748], [6.212, 0.748, 9.006], [9.263, 2.422, 8.793], [4.663, 6.273, 0.474], [1.774, 6.307, 5.049], [8.594, 8.862, 3.009], [2.605, 10.154, 0.338], [4.729, 10.448, 6.271], [1.836, 2.288, 4.013], [10.341, 4.46, 2.73], [0.966, 1.51, 6.852], [9.546, 6.362, 4.81], [5.013, 1.815, 1.375], [0.983, 9.628, 4.49], [4.309, 4.28, 3.898], [6.656, 0.766, 4.058], [7.353, 3.545, 3.318], [10.355, 9.58, 0.793], [3.764, 1.931, 8.899], [1.163, 7.495, 2.338], [1.761, 4.034, 9.005]]}}, "run_times": ["r²SCAN response to a field in our DFT code, 4 runs (96 to 103 atoms): 23 to 28 s each on one H100."]}